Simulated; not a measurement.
{"fragment": "Si", "formula": "Si", "face": "Ru(10-11)", "about": "Part of a network of reactions for the thermal atomic layer deposition of Ru on itself. The slab was cut from the crystal at rev-vdW-DF2's lattice (a = 2.711, c = 4.276 Å), and is 6.5 Å thick, with its lowest 50% of atoms held. In rev-vdW-DF2 its surface energy is 10% above that of the lowest face that was tried, (0001). In rev-vdW-DF2's tests of this slab with Cl, CO and an adatom, a finer k-mesh than the energies' moved an energy of adsorption by up to 0.02 eV (1.0%), a wider cell (where the site was the same) by 0.008 eV (0.4%), and more held layers by 0.09 eV (4.8%), where the percentages are of those energies' mean size.", "method": "Plane-wave PAW DFT. rev-vdW-DF2 made the structures and vibrations, from starts that learned potentials proposed, and r²SCAN+rVV10, optB88-vdW and RPBE are single points on those structures. optB88-vdW is close kin to rev-vdW-DF2, so their agreement shows little, and RPBE has no dispersion, so it binds large fragments too weakly. A star marks what is adsorbed. Each fragment is alone in its cell on a clean face, where a film that grows is crowded and rough. Energies are electronic, with no zero-point energy unless they say so. The slab is Ru56, with its lowest 28 atoms held, in a cell of 0.93 nm² by 20 Å, with a dipole correction. Its k-mesh is 2×2 shifted for structures and 3×3 for energies, which are extrapolated from a Gaussian smearing of 0.2 eV. Each energy had a search for lower electronic states. rev-vdW-DF2's also tested for a magnet, and the other methods have spin only where it found one. Free molecules and solids were relaxed in rev-vdW-DF2 too, in cells and meshes of their own, and each method has one cutoff for them and the slab. Atoms count as bonded within 1.22 times the sum of their covalent radii plus 0.1 Å, and hollows of different stacking aren't told apart. Wavenumbers are with the slab held still, so by the reduced mass the stretch of a bond to one of its atoms is too low, by up to about half where that atom is much the lighter.", "search": "The learned potential PET-MAD relaxed 32 starts, which were made by docking it at random sites. Another learned potential relaxed 48 more starts. DFT relaxed 2 of the proposed structures.", "known_errors": ["Against 9 binding energies of H, O and small molecules on Ru, Rh and Ir, derived from measurements, the mean absolute error was 0.33 eV (29% of the mean size) in rev-vdW-DF2, 0.49 (43%) in r²SCAN+rVV10, 0.33 (29%) in optB88-vdW and 0.29 (25%) in RPBE. In rev-vdW-DF2, all of them were too strong. RPBE's error is mostly that of NH₃ and two alkanes, which it binds too weakly or not at all. In rev-vdW-DF2, 7 differences between them of over 0.2 eV (0.61 on average) were 25% off, and 100% had the right sign. So rev-vdW-DF2 missed our pass mark (0.2 eV and 25%, with differences under 50% off and 85% right in sign). Trends between faces are barely tested. No measured case had a halogen, a precursor or a large ligand, or was on Mo or a compound.", "No measured case had B, Si, P, a bare cluster or a C–C scission, and the error in an energy of formation grows with each atom.", "A random 75 early fragments were searched again, about three times as hard and from another seed. In rev-vdW-DF2 that found a state over 0.1 eV lower (3% of a mean formation energy) in 6 of them, by at most 0.8 eV. The larger ones among them had had about 50 to 65 starts on PET-MAD, where later ones have 112."], "formation_energy_eV": {"reaction": "SiH4(g) → Si* + 2 H2(g)", "rev-vdW-DF2": -2.08, "r²SCAN+rVV10": -2.22, "optB88-vdW": -1.9, "RPBE": -1.67, "range": "0.55 eV, 28% of their mean size (0.32 eV without RPBE)", "signs": "agree"}, "in_rev-vdW-DF2": {"bonded": "Si to 4 Ru", "bonds_to_the_slab_Å": {"Si1–Ru(s)": [2.39, 2.4, 2.4, 2.41]}, "bader_charge_e": 0.39, "work_function_eV": {"clean": 5.2, "with_it": 5.16}, "d_band_centre_of_the_bonded_atoms_when_clean_eV": -1.38, "largest_move_of_a_slab_atom_Å": 0.09, "wavenumbers_cm-1": "262 273 292", "poses_and_their_eV_above_it_on_the_structures_mesh": [["Si to 4 Ru", 0.0], ["Si to 3 Ru", 0.88]], "structure_Å": "Si1 0.00 0.00 1.28; Ru(s) 1.25 1.38 -0.24; Ru(s) 1.25 -1.37 -0.25; Ru(s) -1.48 -1.41 0.05; Ru(s) -1.49 1.42 0.05"}, "run_times": ["a search for a fragment's poses with the learned potential PET-MAD (57 atoms): 41 s on 16 vCPUs (Intel Xeon).", "relaxations with a learned potential, and not DFT (57 atoms): 3 s on one shared H100.", "rev-vdW-DF2 relaxation of a slab, 3 runs (56 to 57 atoms): 27 to 41 s each on 16 vCPUs (AMD EPYC, Intel Xeon).", "rev-vdW-DF2 single point on a slab, with a search for lower electronic states, 3 runs (56 to 57 atoms): 19 to 258 s each on 16 vCPUs (AMD EPYC, Intel Xeon).", "r²SCAN+rVV10 single point on a slab, with a search for lower electronic states, 2 runs (56 to 57 atoms): 122 to 473 s each on 16 vCPUs (AMD EPYC, Intel Xeon).", "optB88-vdW single point on a slab, with a search for lower electronic states, 2 runs (56 to 57 atoms): 26 to 32 s each on 16 vCPUs (AMD EPYC).", "RPBE single point on a slab, with a search for lower electronic states, 2 runs (56 to 57 atoms): 19 to 49 s each on 16 vCPUs (AMD EPYC).", "rev-vdW-DF2 force constants of an adsorbate by finite differences in the DFT code (57 atoms): 108 s on 16 vCPUs (Intel Xeon)."]}